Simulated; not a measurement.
{"conductor": "Mo (bcc)", "grain_boundary": "asymmetric 35.4° boundary (1 -4 1)/(-11 -4 5) (Σ27)", "guest": "O", "series": ["One O atom in each repeat of the asymmetric 35.4° boundary (1 -4 1)/(-11 -4 5) (Σ27) of Mo (bcc)"], "method_of_the_energies": "Plane-wave PAW DFT in our DFT code, at 0 K, without vibrations or spin–orbit coupling. The periodic cell has 250 atoms, and two boundaries about 16 Å apart, which an inversion makes alike. r²SCAN relaxed its atoms (to 0.015 eV/Å, on a coarser mesh, and without the program's test for saddles) and its third vector. The energies are single points on a mesh of 16 k-points in the whole zone, in a single layer along the normal, with a Gaussian smearing of 0.15 eV extrapolated to none, and with the search for lower electronic states on. Those in PBEsol and RPBE are on r²SCAN's structures, scaled evenly to each method's own bulk volume. The plane waves fade out smoothly around 540 eV in r²SCAN, 510 eV in PBEsol and 510 eV in RPBE. The segregation energy is the cost of moving the guest to the boundary from the perfect crystal, so a negative one favours the boundary. In the perfect crystal the guest has the lowest of 3 forms that r²SCAN relaxed, in holes that a learned potential proposed or in an atom's place. That cell is fixed, and has 144 sites and 64 k-points. Any of the host's atoms that are gained or lost count at the bulk's energy. The clean boundary has the same cutoffs and k-points.", "method_of_the_resistance": "Landauer transmission at zero bias between two semi-infinite perfect crystals, from plane-wave PAW DFT in our DFT code, in r²SCAN, PBEsol and LAK (the meta-GGA of Lebeda, Aschebrock and Kümmel), all on one structure. The junction's potential comes from a slab of 367 atoms, with about 15 Å or more of each crystal, k-points that span 38 Å or more, a Gaussian smearing of 0.1 eV and no search for lower electronic states. Each crystal's potential comes from a bulk run of its own. The plane waves fade out smoothly around 540 eV in r²SCAN, 510 eV in PBEsol and 570 eV in LAK. The conductance per area, G, is averaged over the electrons' energies at 300 K, with the atoms at rest, and is summed over 42 inequivalent k-points in r²SCAN, on a fixed mesh of 10×8. With G₁ and G₂ the perfect crystals' ballistic conductances, the specific resistance is 1/G − (1/G₁ + 1/G₂)/2, a formula that takes the arriving electrons' directions to be randomised. 1 fΩ m² is 10⁻¹⁵ Ω m². The junction is one boundary of the periodic cell, cut midway to the next on each side, and not relaxed again. The program's second, refined self-consistent run was left out.", "structure_found_by": "The clean boundary is the lowest that r²SCAN relaxed after a search on learned potentials. The learned potential PET-MAD relaxed one O atom in each of 211 of the boundary's holes, which gave 87 unlike sites that lie within 4 Å of its plane and beside a disturbed atom. This series takes that potential's three lowest, and others spread evenly over its ranks. This one was number 83 from the lowest, and r²SCAN relaxed it, with no annealing. The guests repeat with the cell.", "tests": "For three lone O and C atoms at such boundaries in Ru and Cu, finer meshes at the boundary changed the segregation energy by at most 0.025 eV (2.5%). A finer sum over k-points, with 15 Å of each crystal in place of 11, changed the added resistance by at most 3% of itself. Thicker grains weren't tested with a guest. Without one, grains about 1.7 times as thick changed the resistance by 7% in MoSi2, by 4% in Cu and by under 2% in seven other conductors. On 15 ordered grain boundaries in 11 conductors, 25 Å of each crystal in the slab changed the resistance by at most 0.5%. As a second code, SIESTA with TBtrans repeated 21 of our smaller general boundaries and faults in PBEsol, on the same structures and by the same formula. Of those, 9 had guests, and all were drawn at random. Our DFT code's whole resistance differed from SIESTA's by a median 0.9%, and by at most 19%.", "lab_check": "We found no usable measurement of what a known amount of an impurity adds to a boundary's resistance. On elemental metals' clean boundaries this method missed its lab check, as in earlier studies, since real polycrystals resisted up to several times as much. These energies haven't been compared with measurements.", "geometry": {"chosen": "At random, from the boundaries with unlike planes on the two sides that fit a small periodic cell, are turned by over 15° and lie over 10° from a symmetric one, leaving out those near Σ3 to Σ11. It stands for a general boundary, but isn't a draw from a real film's.", "lower grain": {"plane": "(1 -4 1)", "along_x": "[-1 -1 -3]"}, "upper grain": {"plane": "(-11 -4 5)", "along_x": "[-1 -1 -3]"}, "disorientation_deg": 35.4, "that_smallest_equivalent_rotation's_axis_from_the_boundary's_normal_deg": 18, "sigma": 27, "largest_strain_of_either_grain_in_the_plane_percent": 0.0, "r²SCAN_lattice_constants_A": [3.151, 3.151, 3.151]}, "doubts": ["Some of these results are doubtful; see the notes after them."], "guests_per_nm2": 0.79, "segregation_energy_eV": {"r²SCAN": -0.88, "PBEsol": -0.84, "RPBE": -0.86}, "resistance": {"r²SCAN": {"specific_resistance_fOhm_m2": 0.988, "conductance_per_fOhm_m2": 0.5531, "perfect_crystal's_ballistic_conductance_per_fOhm_m2": {"lower grain": 1.23, "upper grain": 1.21}, "percent_of_channels_reflected": {"lower grain": 55.0, "upper grain": 54.3}, "percent_that_must_reflect_for_want_of_a_channel_at_the_same_wavevector_of_this_cell": {"lower grain": 3.0, "upper grain": 2.0}, "change_in_the_resistance_on_every_other_k_point_percent": 0.4}, "PBEsol": {"specific_resistance_fOhm_m2": 0.949, "conductance_per_fOhm_m2": 0.5738, "perfect_crystal's_ballistic_conductance_per_fOhm_m2": {"lower grain": 1.27, "upper grain": 1.25}, "percent_of_channels_reflected": {"lower grain": 54.8, "upper grain": 54.1}, "percent_that_must_reflect_for_want_of_a_channel_at_the_same_wavevector_of_this_cell": {"lower grain": 3.0, "upper grain": 2.0}, "change_in_the_resistance_on_every_other_k_point_percent": 0.6}, "LAK": {"specific_resistance_fOhm_m2": 1.04, "conductance_per_fOhm_m2": 0.5275, "perfect_crystal's_ballistic_conductance_per_fOhm_m2": {"lower grain": 1.19, "upper grain": 1.16}, "percent_of_channels_reflected": {"lower grain": 55.5, "upper grain": 54.7}, "percent_that_must_reflect_for_want_of_a_channel_at_the_same_wavevector_of_this_cell": {"lower grain": 4.0, "upper grain": 2.0}, "change_in_the_resistance_on_every_other_k_point_percent": 0.4}}, "its_range_across_methods_as_percent_of_their_mean": 9.7, "resistivity_that_one_such_boundary_across_a_line_every_10_nm_would_add_uOhm_cm": {"r²SCAN": 9.88, "PBEsol": 9.49, "LAK": 10.4}, "the_clean_boundary": {"r²SCAN_energy_J_m2": 2.17, "specific_resistance_fOhm_m2": {"r²SCAN": 0.944, "PBEsol": 0.908, "LAK": 0.996}}, "added_resistance": {"fOhm_m2": {"r²SCAN": 0.043, "PBEsol": 0.04, "LAK": 0.049}, "as_percent_of_the_clean": {"r²SCAN": 4.6, "PBEsol": 4.4, "LAK": 4.9}, "agreement": "Every method has the resistance rise.", "fOhm_m2_on_every_other_k_point": {"r²SCAN": 0.048, "PBEsol": 0.044, "LAK": 0.058}}, "the_boundary": {"about": "In r²SCAN, against the perfect crystal with as many atoms. An atom is disturbed if its dozen or so nearest neighbours lie, as a root mean square, over 0.27 Å from their places on either side. Those counts, the distances and the holes are of the host's atoms alone. A guest's neighbours reach to 1.25 times its shortest bond to another element, allowing for the atoms' sizes.", "guests": [{"height_over_the_boundary's_plane_A": 2.6, "neighbours_A": [["Mo", 1.94], ["Mo", 1.95], ["Mo", 2.11], ["Mo", 2.16], ["Mo", 2.32]], "Voronoi_volume_A3": 10.9, "Bader_charge_e": -1.27}], "the_guest_in_the_bulk": {"sort": "an added atom", "neighbours_A": [["Mo", 1.94], ["Mo", 1.94], ["Mo", 2.12], ["Mo", 2.2], ["Mo", 2.28], ["Mo", 2.42]], "Voronoi_volume_A3": 9.8, "Bader_charge_e": -1.28}, "farthest_that_a_host_atom_moved_A": 0.45, "with_the_guests": {"repeat's_area_A2": 126.3, "excess_volume_A3_per_A2": 0.27, "disturbed_atoms_per_nm2": 30.1, "thickness_of_their_layer_A": 6.0, "change_in_pairs_within_3.8_A_per_nm2": {"Mo–Mo": -8.7}, "shortest_distances_A": {"Mo–Mo": {"here": 2.41, "in_the_bulk": 2.73}}, "roomiest_hole's_distance_to_its_atoms_A": {"here": 2.28, "in_the_bulk": 1.76}}, "clean": {"repeat's_area_A2": 126.3, "excess_volume_A3_per_A2": 0.23, "disturbed_atoms_per_nm2": 28.5, "thickness_of_their_layer_A": 4.8, "change_in_pairs_within_3.8_A_per_nm2": {"Mo–Mo": -9.5}, "shortest_distances_A": {"Mo–Mo": {"here": 2.41, "in_the_bulk": 2.73}}, "roomiest_hole's_distance_to_its_atoms_A": {"here": 2.3, "in_the_bulk": 1.76}}}, "structure": {"repeat_in_the_plane_A": [[10.4499, 0.0, 0.0], [0.475, 12.0915, 0.0]], "lower_crystal": {"fills_the_heights_below_A": 0.0, "vectors_A": [[-1.9, -4.0305, 0.0], [5.225, 0.0, 0.0], [-2.85, -1.1196, 0.7426]], "atoms_A": [["Mo", 2.612, 8.621, -0.371]]}, "atoms_between_A": [["Mo", 8.321, 3.478, 0.329], ["Mo", 3.098, 3.477, 0.335], ["Mo", 6.886, 11.53, 0.376], ["Mo", 1.661, 11.529, 0.38], ["Mo", 10.205, 7.496, 0.399], ["Mo", 4.978, 7.495, 0.403], ["Mo", 0.247, 2.356, 1.084], ["Mo", 5.474, 2.353, 1.084], ["Mo", 7.354, 6.385, 1.128], ["Mo", 2.13, 6.384, 1.138], ["Mo", 9.259, 10.399, 1.153], ["Mo", 4.034, 10.399, 1.157], ["Mo", 2.613, 1.231, 1.818], ["Mo", 7.839, 1.228, 1.82], ["Mo", 9.731, 5.27, 1.837], ["Mo", 4.504, 5.269, 1.846], ["Mo", 6.401, 9.283, 1.902], ["Mo", 1.175, 9.283, 1.903], ["Mo", 6.882, 4.156, 2.536], ["Mo", 1.661, 4.157, 2.554], ["Mo", 10.217, 0.111, 2.592], ["Mo", 4.995, 0.106, 2.594], ["Mo", 8.767, 8.165, 2.65], ["Mo", 3.541, 8.169, 2.657], ["Mo", 9.272, 3.049, 3.274], ["Mo", 4.048, 3.044, 3.289], ["Mo", 7.834, 11.072, 3.345], ["Mo", 2.605, 11.072, 3.349], ["Mo", 5.902, 7.054, 3.374], ["Mo", 0.684, 7.051, 3.387], ["Mo", 1.246, 1.911, 4.023], ["Mo", 6.474, 1.915, 4.028], ["Mo", 8.277, 5.96, 4.091], ["Mo", 3.056, 5.955, 4.112], ["Mo", 10.208, 9.929, 4.128], ["Mo", 4.985, 9.929, 4.147], ["Mo", 3.597, 0.789, 4.732], ["Mo", 8.814, 0.806, 4.755], ["Mo", 0.183, 4.837, 4.786], ["Mo", 5.408, 4.83, 4.798], ["Mo", 7.308, 8.79, 4.91], ["Mo", 2.077, 8.788, 4.916], ["Mo", 7.849, 3.854, 5.427], ["Mo", 2.625, 3.847, 5.467], ["Mo", 6.482, 11.765, 5.523], ["Mo", 1.222, 11.768, 5.538], ["Mo", 4.433, 7.668, 5.697], ["Mo", 9.657, 7.652, 5.703], ["Mo", 10.347, 2.567, 6.09], ["Mo", 5.147, 2.532, 6.12], ["Mo", 8.704, 10.509, 6.242], ["Mo", 3.453, 10.539, 6.255], ["Mo", 6.638, 6.393, 6.385], ["Mo", 1.374, 6.364, 6.448], ["Mo", 2.518, 1.904, 7.01], ["Mo", 7.794, 2.125, 7.123], ["Mo", 0.765, 9.613, 7.253], ["Mo", 6.082, 9.695, 7.295], ["Mo", 4.165, 5.177, 7.307], ["Mo", 9.563, 0.133, 7.541], ["Mo", 4.398, 0.106, 7.547], ["Mo", 9.249, 5.142, 7.623], ["Mo", 8.033, 7.84, 7.791], ["Mo", 2.782, 7.857, 7.793], ["Mo", 10.436, 2.845, 8.486], ["Mo", 5.225, 2.928, 8.493], ["Mo", 1.453, 0.215, 8.526], ["Mo", 6.706, 0.401, 8.59], ["Mo", 5.078, 7.922, 8.902], ["Mo", 8.667, 10.296, 8.942], ["Mo", 10.276, 7.866, 8.945], ["Mo", 3.466, 10.25, 8.95], ["Mo", 1.103, 5.605, 9.081], ["Mo", 6.402, 5.626, 9.1], ["Mo", 2.374, 2.967, 9.402], ["Mo", 7.668, 3.357, 9.523], ["Mo", 3.888, 0.975, 9.898], ["Mo", 9.075, 1.018, 9.905], ["Mo", 0.586, 10.739, 10.072], ["O", 2.818, 4.738, 10.074], ["Mo", 5.846, 10.765, 10.081], ["Mo", 7.287, 8.485, 10.285], ["Mo", 2.037, 8.492, 10.291], ["Mo", 8.721, 6.18, 10.415], ["Mo", 3.632, 6.454, 10.48], ["Mo", 10.046, 3.892, 10.771], ["Mo", 4.86, 3.9, 10.799], ["Mo", 1.036, 1.492, 11.061], ["Mo", 6.271, 1.551, 11.079], ["Mo", 8.185, 11.313, 11.339], ["Mo", 2.953, 11.3, 11.34], ["Mo", 9.641, 8.991, 11.532], ["Mo", 4.454, 9.062, 11.569], ["Mo", 0.613, 6.709, 11.733], ["Mo", 5.881, 6.724, 11.733], ["Mo", 7.234, 4.401, 11.974], ["Mo", 1.997, 4.39, 11.983], ["Mo", 8.653, 2.087, 12.283], ["Mo", 3.432, 2.064, 12.292], ["Mo", 10.557, 11.83, 12.561], ["Mo", 5.349, 11.855, 12.564], ["Mo", 1.562, 9.523, 12.79], ["Mo", 6.797, 9.531, 12.79], ["Mo", 8.23, 7.212, 12.983], ["Mo", 2.995, 7.224, 12.983], ["Mo", 9.629, 4.932, 13.224], ["Mo", 4.408, 4.939, 13.242], ["Mo", 0.581, 2.611, 13.503], ["Mo", 5.812, 2.615, 13.508], ["Mo", 2.019, 0.278, 13.779], ["Mo", 7.246, 0.287, 13.782], ["Mo", 9.164, 10.047, 14.026], ["Mo", 3.937, 10.054, 14.037], ["Mo", 10.585, 7.744, 14.249], ["Mo", 5.369, 7.751, 14.255], ["Mo", 1.549, 5.445, 14.469], ["Mo", 6.78, 5.451, 14.473], ["Mo", 2.964, 3.141, 14.721], ["Mo", 8.194, 3.143, 14.725], ["Mo", 9.622, 0.808, 15.0], ["Mo", 4.4, 0.813, 15.004], ["Mo", 6.316, 10.583, 15.263], ["Mo", 1.088, 10.574, 15.266], ["Mo", 7.73, 8.272, 15.505], ["Mo", 2.507, 8.264, 15.507]], "upper_crystal": {"fills_the_heights_above_A": 15.614, "vectors_A": [[-5.225, 0.0, 0.0], [-0.475, -12.0915, 0.0], [1.425, -2.3138, 0.2475]], "atoms_A": [["Mo", 2.503, 8.277, 15.49]]}}, "notes_on_the_results": {"doubts": ["The guest moved by 1.3 Å from the potential's site, and may now be at another of this series."]}, "run_times": ["relaxations of the guest in the boundary's holes, on the learned potential PET-MAD (250 atoms): 945 s on 32 vCPUs (AMD EPYC).", "r²SCAN relaxation of the boundary with its guest, in our DFT code (250 atoms): 34 s on one H200.", "r²SCAN single points of the grains' perfect crystals, in our DFT code, 2 runs (1 atoms): 8 to 16 s each on one H200.", "r²SCAN relaxation of the clean boundary, in our DFT code (248 atoms): 13 s on one H200.", "relaxations of the guest in the perfect crystal's holes, on the learned potential PET-MAD (145 atoms): 72 s on 32 vCPUs (AMD EPYC).", "r²SCAN relaxation of the guest in the perfect crystal, in our DFT code, 3 runs (144 to 145 atoms): 22 to 33 s each on one H200.", "r²SCAN single point of the perfect supercell, in our DFT code, 2 runs (144 atoms): 8 to 79 s each on one H200.", "r²SCAN single point of the guest in the perfect crystal, in our DFT code (145 atoms): 90 s on one H200.", "PBEsol relaxation of the bulk, in our DFT code (1 atoms): 7 s on 16 vCPUs (AMD EPYC).", "PBEsol single point of the guest in the perfect crystal, in our DFT code (145 atoms): 57 s on one H200.", "PBEsol single point of the perfect supercell, in our DFT code (144 atoms): 38 s on one H200.", "RPBE relaxation of the bulk, in our DFT code (1 atoms): 9 s on 16 vCPUs (AMD EPYC).", "RPBE single point of the guest in the perfect crystal, in our DFT code (145 atoms): 58 s on one H200.", "RPBE single point of the perfect supercell, in our DFT code (144 atoms): 38 s on one H200.", "r²SCAN single point of the bicrystal with its guests, in our DFT code (250 atoms): 191 s on one H200.", "PBEsol single point of the bicrystal with its guests, in our DFT code (250 atoms): 102 s on one H200.", "PBEsol single points of the grains' perfect crystals, in our DFT code (1 atoms): 12 s on one H200.", "RPBE single point of the bicrystal with its guests, in our DFT code (250 atoms): 95 s on one H200.", "RPBE single points of the grains' perfect crystals, in our DFT code (1 atoms): 26 s on one H200.", "r²SCAN single point of the bicrystal, in our DFT code (248 atoms): 186 s on one H200.", "PBEsol single point of the bicrystal, in our DFT code (248 atoms): 91 s on one H200.", "RPBE single point of the bicrystal, in our DFT code (248 atoms): 102 s on one H200.", "r²SCAN transmission in our DFT code, 2 runs (366 to 367 atoms): 341 s each on one H200.", "PBEsol transmission in our DFT code, 2 runs (366 to 367 atoms): 306 to 330 s each on one H200.", "LAK transmission in our DFT code, 2 runs (366 to 367 atoms): 398 to 671 s each on one H200.", "r²SCAN relaxation of the boundary with its guests taken out again, in our DFT code (248 atoms): 24 s on one H200."]}